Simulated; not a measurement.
{"fragment": "SiHCl2", "formula": "SiHCl2", "covered_by": "Si*, 20 in the cell, or 12.6 a nm²", "face": "MnP-type RhSi(011)", "about": "Part of a network of reactions for the thermal atomic layer deposition of RhSi on itself. The slab was cut from the crystal at rev-vdW-DF2's lattice (a = 5.570, b = 3.107, c = 6.393 Å), and is 7.0 Å thick, with its lowest 50% of atoms held and Si outermost. In rev-vdW-DF2 it had the lowest surface energy of 38 endings of 9 low-index faces that aren't polar, each in its smallest cell, at chemical potentials midway between those of the film's equilibria with its two neighbouring solids. In rev-vdW-DF2's tests of this slab with Cl, CO and an adatom, a finer k-mesh than the energies' moved an energy of adsorption by up to 0.02 eV (1.2%), and more held layers by 0.05 eV (3.8%), where the percentages are of those energies' mean size. The film is taken to be this form of the crystal, though it may grow in another, or be amorphous.", "method": "Plane-wave PAW DFT in our DFT code. rev-vdW-DF2 made the structures and vibrations, from starts that learned potentials proposed, and r²SCAN+rVV10, optB88-vdW and RPBE are single points on those structures. optB88-vdW is close kin to rev-vdW-DF2, so their agreement shows little. RPBE has no dispersion, so it binds large fragments too weakly, to the slab and to each other. A star marks what is adsorbed. Energies are electronic, with no zero-point energy unless they say so. PET-MAD ran with D3 dispersion. The slab is Rh48Si48, with its lowest 48 atoms held, in a cell of 1.58 nm² by 25 Å, with a dipole correction. Its k-mesh is 2×2 shifted for structures and 2×2 shifted for energies, which are extrapolated from a Gaussian smearing of 0.2 eV. Each energy had a search for lower electronic states. rev-vdW-DF2's also tested for a magnet, and the other methods have spin only where it found one. In a bond or a structure the slab's atoms are marked (s) and the layer's (l), and z is from the slab's highest atom under the layer alone. Atoms count as bonded within 1.22 times the sum of their covalent radii plus 0.1 Å, and hollows of different stacking aren't told apart. Wavenumbers are with the slab held still, so by the reduced mass the stretch of a bond to one of its atoms is too low, by up to about half where that atom is much the lighter. The layer is held still too, so the stretch of a heavy atom's bond to one of its light atoms can be several times too low. The layer serves as the surface. Its atoms stay near their places in the lowest arrangement found in which all touch the slab, and none of the slab's moves by over about 1.8 Å. Each energy is taken against that layer alone. Whatever the equation names is added to the whole layer. Whether such a layer would form, or last at a process's temperature, isn't tested here.", "the_layer_alone_in_rev-vdW-DF2": {"copies_by_their_bonds": {"Si to 2 Rh and 1 Si": 8, "Si to 1 Rh and 1 Si": 7, "Si to 1 Si": 3, "Si to 2 Rh": 1, "Si to 1 Rh and 2 Si": 1}, "contacts_of_bonding_length_between_copies": {"Si–Si": 27}}, "known_errors": ["Against 9 binding energies of H, O and small molecules on Ru, Rh and Ir, derived from measurements, the mean absolute error was 0.33 eV (29% of the mean size) in rev-vdW-DF2, 0.49 (43%) in r²SCAN+rVV10, 0.33 (29%) in optB88-vdW and 0.29 (25%) in RPBE. In rev-vdW-DF2, all of them were too strong. RPBE's error is mostly that of NH₃ and two alkanes, which it binds too weakly or not at all. In rev-vdW-DF2, 7 differences between them of over 0.2 eV (0.61 on average) were 25% off, and 100% had the right sign. So rev-vdW-DF2 missed our pass mark (0.2 eV and 25%, with differences under 50% off and 85% right in sign). Trends between faces are barely tested. No measured case had a halogen, a precursor or a large ligand, or was on Mo or a compound.", "That check is of clean faces. Among spectators only two values were checked, water's binding among O on Ru and CO's barrier to burning among O on Rh (with 0.44 of a layer, against the measured 0.5), and the mean absolute error was 0.18 eV (20% of the mean size) in rev-vdW-DF2, 0.33 (37%) in r²SCAN+rVV10, 0.18 (21%) in optB88-vdW and 0.27 (30%) in RPBE. These are too few for a pass.", "A lower arrangement may exist. A fragment that is no step's reactant has seldom had such a start.", "Of 161 random states and tops on covered faces, a search twice as long from another seed found one lower by over 0.1 eV for 29 (18%), by 1.12 eV at most, and only a higher one for 25. It found one for 1 of the 2 that had none.", "In 14 random cases with no spin in the narrower cells, VASP's r²SCAN+rVV10 gave the saddles' heights over their two ends within 0.008 eV of this program's on average (1.0% of their mean size), and 0.04 eV at worst."], "search": "The learned potential PET-MAD relaxed 112 starts, and then 64 changes to the lowest. Another learned potential relaxed the lowest again, with more starts. DFT relaxed 5 of the proposed structures.", "reaction": "2 HCl(g) + SiH4(g) → SiHCl2* + 2.5 H2(g)", "its_energy_eV": {"covered": {"rev-vdW-DF2": -2.42, "r²SCAN+rVV10": -2.56, "optB88-vdW": -2.54, "RPBE": -1.63, "range": "0.93 eV, 41% of their mean size (0.14 eV without RPBE)", "signs": "agree"}, "clean": {"rev-vdW-DF2": -3.05, "r²SCAN+rVV10": -3.23, "optB88-vdW": -3.02, "RPBE": -2.01}}, "rise_from_the_clean_face_eV": {"rev-vdW-DF2": 0.63, "r²SCAN+rVV10": 0.67, "optB88-vdW": 0.48, "RPBE": 0.38, "range": "0.29 eV, 54% of their mean size (0.19 eV without RPBE)", "signs": "agree"}, "in_rev-vdW-DF2": {"bonded": "Si to 1 Si", "bonded_on_the_clean_face": "Cl to 1 Si; Si to 2 Rh; H to 1 Rh", "bonds_to_the_slab_Å": {"Si2–Si(l)": [2.35]}, "own_bonds_Å": {"Cl1–Si2": 2.08, "Si2–H3": 1.49, "Si2–Cl4": 2.08}, "bader_charge_e": -0.16, "bader_charges_e": {"Cl1": -0.75, "Si2": 1.96, "H3": -0.62, "Cl4": -0.75}, "work_function_eV": {"the_layer_alone": 4.66, "with_it": 4.75}, "wavenumbers_cm-1": "17 36 42 98 102 186 281 483 523 698 736 2154", "structure_Å": "Cl1 0.00 0.00 4.20; Si2 -1.38 -1.52 3.85; H3 -1.08 -2.60 4.83; Cl4 -3.27 -0.80 4.32; Si(l) -1.36 -2.24 1.62"}, "doubts": ["Some of these results are doubtful; see the notes after them."], "notes_on_the_results": {"doubts": ["In rev-vdW-DF2 4 of 5 starts of SiHCl2* on the clean face didn't stay as they were. The lowest of those became SiHCl* + Cl*, 0.38 eV below the given state, which may be short-lived."]}, "run_times": ["a search for a fragment's layers with the learned potential PET-MAD (132 atoms): 6,828 s on 16 vCPUs (AMD EPYC).", "anneals by molecular dynamics, and relaxations with a learned potential, and not DFT (116 atoms): 104 s on one shared H100.", "relaxations with a learned potential, and not DFT, 2 runs (116 to 120 atoms): 1 to 15 s each on one shared H100.", "rev-vdW-DF2 relaxation of a slab in our DFT code, 9 runs (116 to 120 atoms): 104 to 462 s each on 16 vCPUs (AMD EPYC).", "rev-vdW-DF2 single point on a slab in our DFT code, with a search for lower electronic states, 4 runs (116 to 120 atoms): 42 to 351 s each on 16 vCPUs (AMD EPYC, Intel Xeon).", "a search for a fragment's poses with the learned potential PET-MAD (120 atoms): 474 s on 16 vCPUs (AMD EPYC).", "r²SCAN+rVV10 single point on a slab in our DFT code, with a search for lower electronic states, 2 runs (116 to 120 atoms): 243 to 385 s each on 16 vCPUs (AMD EPYC, Intel Xeon).", "optB88-vdW single point on a slab in our DFT code, with a search for lower electronic states, 2 runs (116 to 120 atoms): 45 to 49 s each on 16 vCPUs (AMD EPYC).", "RPBE single point on a slab in our DFT code, with a search for lower electronic states, 2 runs (116 to 120 atoms): 26 to 36 s each on 16 vCPUs (AMD EPYC).", "rev-vdW-DF2 force constants of an adsorbate by finite differences in our DFT code (120 atoms): 536 s on 16 vCPUs (AMD EPYC)."]}